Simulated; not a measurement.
{"formula": "RaCrP2O7", "space_group": "P-1", "property": "relaxed structure and formation energy", "method": {"name": "r²SCAN+U (U = 1 eV on Cr)", "program": "dft", "known_error": "On oxides and halides with a U in our tests, it missed measured formation enthalpies by 0.03 eV per atom and volumes by 1% on average."}, "notes": ["DFT took every step of the relaxation. No distortion of lower symmetry was looked for, except any that an order of spins or orbitals brings, so the crystal may be unstable against one.", "The values with spin–orbit coupling rest on a further run, with no atom moved and the spins started along c. All the others leave it out.", "The hull is built from a list of measured and predicted phases of these elements, in the same method. Most of those were relaxed by a learned potential and then loosely by DFT, which in a few left the potential's cell as it was.", "The energies of the metals with a U, and of O₂, F₂ and Cl₂, each have a shift that is fitted to measured formation enthalpies.", "A label such as P1 counts that element's sites, in the structure's order.", "The formation energy is relative to bcc Ra, Cr's fitted energy, black P (measured enthalpies usually start from red P or else from white P, which lies higher) and O₂'s fitted energy.", "Our list of phases has no other structure of this formula, so none was compared.", "Nearly all the compounds of Ra from which the hull is built are copies of like elements' compounds, so a missing competing phase is likelier than usual.", "Radium has no stable isotope, so this crystal is radioactive.", "Its gap is called direct or indirect in the zone of the magnetic cell, which is twice as large as the crystal's primitive cell and folds its bands.", "In our tests on oxides, the gap in r²SCAN with a U missed measured ones by 0.5 eV on average, and was about as often too wide as too narrow.", "r²SCAN+U can choose the wrong magnetic order, or give one to a crystal that really has none."], "caution": "Some of these results are doubtful; see the notes after them.", "structure": {"cell": {"a": 5.379, "b": 7.496, "c": 7.758, "alpha": 103.33, "beta": 90.35, "gamma": 93.69}, "sites": [["Ra", "2i", 0.2201, 0.2721, 0.4262], ["Cr", "2i", 0.2038, 0.1453, 0.9003], ["P", "2i", 0.2778, 0.6853, 0.9042], ["P", "2i", 0.2869, 0.7635, 0.2823], ["O", "2i", 0.0725, 0.8221, 0.9136], ["O", "2i", 0.0639, 0.8841, 0.2954], ["O", "2i", 0.2333, 0.5183, 0.7576], ["O", "2i", 0.2645, 0.6217, 0.091], ["O", "2i", 0.2773, 0.6529, 0.4219], ["O", "2i", 0.4673, 0.1201, 0.71], ["O", "2i", 0.4651, 0.2149, 0.0967]], "relaxed_in": "r²SCAN+U (U = 1 eV on Cr)", "before_relaxation": {"source": "a guess, made by putting other elements into another crystal's structure, with its cell estimated from like compounds, by learned potentials and a fit to DFT's volumes", "space_group": "P-1", "cell": {"a": 5.371, "b": 7.496, "c": 7.619, "alpha": 103.26, "beta": 90.97, "gamma": 94.47}, "sites": [["Ra", "2i", 0.2094, 0.278, 0.4283], ["Cr", "2i", 0.1917, 0.148, 0.903], ["P", "2i", 0.2829, 0.6846, 0.8969], ["P", "2i", 0.2992, 0.7639, 0.2831], ["O", "2i", 0.0801, 0.8223, 0.907], ["O", "2i", 0.084, 0.8886, 0.2948], ["O", "2i", 0.2275, 0.5186, 0.7476], ["O", "2i", 0.2701, 0.6231, 0.0885], ["O", "2i", 0.2843, 0.6537, 0.4255], ["O", "2i", 0.4469, 0.1261, 0.7088], ["O", "2i", 0.4568, 0.2184, 0.1052]]}}, "values": {"formation_energy_eV_per_atom": -2.725, "energy_above_hull_meV_per_atom": 0, "band_gap_eV": 2.91, "gap_is_direct": false, "least_direct_gap_eV": 2.94, "density_g_per_cm3": 4.94, "volume_Å3_per_atom": 13.8, "magnetic_order": "antiferromagnetic", "kind_of_order_is_decided_in_this_method": true, "net_moment_μB_per_formula_unit": 0.0, "formation_energy_with_spin_orbit_eV_per_atom": -2.724, "band_gap_with_spin_orbit_eV": 2.91, "dimensions_of_bonding": 3, "is_polar": false, "nearest_neighbours_Å": {"P–O": 1.49, "Cr–O": 2.02, "Ra–O": 2.8}, "neighbours": {"Ra": "11 O (9 at 2.80 to 3.06 and 2 at 3.44 to 3.45 Å) [1 more O at 3.69 Å]", "Cr": "5 O (4 at 2.02 to 2.06 and 1 at 2.50 Å) [distorted CrO₅ square pyramid]", "P1 and P2": "4 O at 1.49 to 1.63 Å", "O1": "1 P at 1.55 Å, 2 Cr at 2.06 and 2.50 Å and 1 Ra at 2.98 Å", "O2": "1 P at 1.54 Å, 1 Cr at 2.05 Å (P–O–Cr 124°) and 2 Ra at 2.92 and 3.06 Å", "O3": "1 P at 1.49 Å and 1 Ra at 2.80 Å", "O4": "2 P at 1.61 and 1.63 Å (124° apart)", "O5": "1 P at 1.51 Å and 3 Ra (1 at 2.86, 1 at 2.91 and 1 at 2.96 Å)", "O6": "1 P at 1.53 Å, 1 Cr at 2.04 Å (P–O–Cr 127°) and 2 Ra at 3.04 and 3.44 Å", "O7": "1 P at 1.53 Å, 1 Cr at 2.02 Å (P–O–Cr 129°) and 1 Ra at 2.84 Å"}, "shortest_distances_of_other_pairs_Å": {"Ra–P": 3.54, "Cr–Cr": 3.6, "Ra–Cr": 3.97}, "lowest_mixture_of_other_formulas": [{"formula": "RaCr2(P2O7)2", "space_group": "P-1", "share_of_atoms": 0.509, "formation_energy_eV_per_atom": -2.652, "structure_is_by_analogy": true}, {"formula": "Ra2P2O7", "space_group": "Pnma", "share_of_atoms": 0.367, "formation_energy_eV_per_atom": -3.057, "structure_is_by_analogy": true}, {"formula": "Cr2O3", "space_group": "R-3c", "share_of_atoms": 0.106, "formation_energy_eV_per_atom": -2.375, "structure_is_from": "the Materials Project"}, {"formula": "P", "share_of_atoms": 0.018}], "energy_above_that_mixture_meV_per_atom": -3}, "notes_on_the_results": {"notes": ["The lowest orders that were compared lie within 1 meV per magnetic atom of each other, so in this method the crystal would order only below about 10 K, if at all, unless other pairs of spins couple more strongly.", "Through its 11 O, Ra shares a face with 1 Ra, edges with 3 Ra, 3 Cr and 4 P, and corners with 2 Ra, 1 Cr and 3 P. Through its 5 O, Cr shares edges with 3 Ra and 1 Cr, and corners with 1 Ra and 5 P. Through its 4 O, P1 shares an edge with 1 Ra, and corners with 2 Ra, 3 Cr and 1 P (P–O–P 124°). Through its 4 O, P2 shares edges with 3 Ra, and corners with 1 Ra, 2 Cr and 1 P (P–O–P 124°).", "The relaxed crystal is itself among the listed phases, one built by analogy with a form of BaCrP₂O₇.", "Occupations of the d shells' natural orbitals, out of 1 for each spin, with U = 1 eV on Cr: Cr, majority 0.99 × 3, 0.95, 0.21 and minority 0.16, 0.06, 0.05, 0.04, 0.03.", "The electrons with a U may settle in several states, and this is the lowest that a search found in this cell."]}, "run_times": {"relaxation_and_ground_state": ["r²SCAN+U single point, 29 runs (spin-polarised): from 14 s (44 atoms, 18 k-points, light settings) to 2.1 min (22 atoms, 140 k-points) on 16 vCPUs, summing to 21 min.", "r²SCAN+U search for the lowest filling of the orbitals (22 atoms, 12 k-points, spin-polarised, light settings): 95 s on 4 vCPUs (Intel Xeon).", "r²SCAN+U search for the lowest filling of the orbitals (44 atoms, 8 k-points, spin-polarised, light settings): 38 s on 16 vCPUs (Intel Xeon).", "r²SCAN+U relaxation (22 atoms, 36 k-points, spin-polarised, 14 steps): 1.9 min on 16 vCPUs (AMD EPYC).", "r²SCAN+U single point with band energies, 3 runs (44 atoms, spin-polarised): from 83 s (12 k-points, bands at 12 k-points) to 6.1 min (72 k-points, bands at 76 k-points) on 16 vCPUs (Intel Xeon), summing to 14 min.", "r²SCAN+U+SOC single point with band energies (44 atoms, 12 k-points, bands at 12 k-points): 13 min on 16 vCPUs (Intel Xeon).", "Together these used 13 vCPU-hours."]}}